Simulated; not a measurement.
{"formula": "Cs3BaMn2Br9", "space_group": "P-3m1", "property": "band gap", "method": {"name": "HSE06, without phonons or spin–orbit coupling", "program": "dft"}, "notes": ["Excitations within a partly filled d shell can absorb light far below this gap.", "The remaining notes are on the crystal's structure and ground state.", "r²SCAN+U+rVV10 can choose the wrong magnetic order, or give one to a crystal that really has none."], "values": {"band_gap_eV": 4.87, "gap_type": "indirect", "valence_top_at": "A", "conduction_bottom_at": "Γ", "least_direct_gap_eV": 4.91, "least_direct_gap_at": "Γ", "sizes_of_the_largest_moments_within_atomic_spheres_μB": {"Mn": 4.53}}, "structure": {"cell": {"a": 7.868, "c": 9.99}, "sites": [["Cs", "1a", 0, 0, 0], ["Cs", "2d", "1/3", "2/3", 0.308], ["Ba", "1b", 0, 0, 0.5], ["Mn", "2d", "1/3", "2/3", 0.8499], ["Br", "3e", 0.5, 0, 0], ["Br", "6i", 0.1765, 0.8235, 0.6936]], "relaxed_in": "r²SCAN+U+rVV10 (U = 1.7 eV on Mn)", "starting_structure": "a calculated one from the Alexandria database"}, "ground_state": {"method": "r²SCAN+U+rVV10", "program": "dft", "energy_above_hull_meV_per_atom": 58, "band_gap_eV": 4.29, "magnetic_order": "antiferromagnetic"}, "notes_on_the_results": {"on_the_method": {"known_error": "We have no test on such salts of divalent manganese, and in our tests on ten ionic halides without moments, to which it gave 4 to 6 eV, HSE06 was 1.1 to 2.6 eV narrower than the measured band gap."}}, "run_times": {"this_property": ["HSE06 single point with band energies (15 atoms, 18 k-points, bands at 5 k-points, spin-polarised): 1.8 min on 16 vCPUs (Intel Xeon)."]}}